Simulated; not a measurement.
{"formula": "CrRh12Ir3", "space_group": "P4/mmm", "property": "orbital make-up of the electronic states", "method": {"name": "r²SCAN, with Löwdin's projections of the states", "program": "our DFT code", "known_error": "In our tests on 61 crystals, our DFT code and VASP agreed within 0.05 eV on a centre and 1 point on a share nine times in ten, but another choice of orbitals often changes a share by 10 to 60% of itself, and typically moves a centre by 0.1 eV, or by 0.3 for an early metal's d and 0.7 for a metal's p."}, "notes": ["Our DFT code projects the states on free atoms' orbitals, made orthogonal by Löwdin's method, and our own script averages over energy, so counts and shares are approximate.", "A shell's centre is the mean energy of the middle 80% of its filled states, over all its element's atoms, and its marks are the means around their 10% and 90% points. Its count includes its share of the bonds, so a formally empty shell has one too.", "Energies are from the Fermi level, and states are counted down to −12 eV, or −17 for Cr 3d. A shell may have gaps between its marks, so its centre is a mean and needn't be a level. Weight in a distant band can pull a mark far out, and the centre too.", "Densities of states are of both spins, and are converged to about 5%, except beside narrow peaks and in dips. Those at the Fermi level are averaged over about 0.1 eV, so beside a steep edge they take in its tail.", "The rest of the states lies in shells that aren't named, such as most elements' outer s, or in no orbital, as between the atoms. Most metals' empty p shells aren't projected on, so their neighbours' counts and shares take in part of that weight.", "These states are calculated without spin–orbit coupling, which would split Ir 5d.", "The remaining notes are on the crystal's structure and ground state.", "r²SCAN puts the magnetic metals Cr, Fe and Co too low in energy beside many of their compounds, so one that has been made can seem unstable, most of all where that element is among its competing phases.", "r²SCAN can give a metal moments that are too large, or that the real one lacks, and can choose the wrong order."], "caution": "The crystal's structure or ground state is in some doubt; see the notes after the results.", "values": {"filled_shells": {"Cr 3d": {"electrons_per_atom": 4.8, "centre_eV": -2.24, "lower_mark_eV": -4.8, "upper_mark_eV": -0.5}, "Rh 4d": {"electrons_per_atom": 8.1, "centre_eV": -3.23, "lower_mark_eV": -5.7, "upper_mark_eV": -0.8}, "Ir 5d": {"electrons_per_atom": 7.8, "centre_eV": -3.54, "lower_mark_eV": -6.0, "upper_mark_eV": -0.7}}, "states_at_the_fermi_level_per_eV_per_atom": 1.05, "mean_states_per_eV_per_atom_in_ranges_from_the_fermi_level": {"−1.5 to 0 eV": 1.18, "−0.3 to 0 eV": 1.04, "0 to 0.3 eV": 1.21, "0 to 1.5 eV": 1.02}, "shares_at_the_fermi_level_percent": {"Rh 4d": 71, "Ir 5d": 19, "Cr 3d": 5, "the rest": 5}, "states_at_the_fermi_level_per_eV_per_atom_of_its_element": {"Cr 3d": 0.88, "Rh 4d": 0.99, "Ir 5d": 1.07}}, "structure": {"cell": {"a": 3.803, "c": 15.234}, "sites": [["Cr", "1a", 0, 0, 0], ["Rh", "1c", 0.5, 0.5, 0], ["Rh", "1d", 0.5, 0.5, 0.5], ["Rh", "2h", 0.5, 0.5, 0.2492], ["Rh", "4i", 0, 0.5, 0.1242], ["Rh", "4i", 0, 0.5, 0.3745], ["Ir", "1b", 0, 0, 0.5], ["Ir", "2g", 0, 0, 0.2501]], "relaxed_in": "r²SCAN", "starting_structure": "a calculated one from the Alexandria database"}, "ground_state": {"method": "r²SCAN", "program": "our DFT code", "energy_above_hull_meV_per_atom": 21, "magnetic_order": "ferromagnetic", "kind_of_order_is_decided_in_this_method": false}, "notes_on_the_results": {"notes": ["Within 1.5 eV of the Fermi level the density of states, per eV and atom and averaged over about 0.1 eV, is highest (1.58) at +0.55 eV. Within 1.5 eV of the Fermi level it is lowest (0.31) at the upper end of that range.", "The remaining notes are on the crystal's structure and ground state.", "The magnetic order is undecided, since the lowest states are too close to rank with confidence."]}, "run_times": {"this_property": ["Our DFT code, r²SCAN single point with density of states (16 atoms, 243 k-points, 1,445-point k-mesh for the density of states, spin-polarised): 68 s on 16 vCPUs (Intel Xeon)."]}}